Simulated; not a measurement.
{"formula": "KMnScF6", "space_group": "P-31c", "property": "Bader charges", "method": {"name": "r²SCAN+U (U = 1.7 eV on Mn), with Bader's analysis of the density", "program": "our DFT code", "known_error": "In our tests on over 100 crystals, our DFT code's and VASP's mean charges of an element differed by 0.01 e in the median, and by about 0.3 e at most, in perchlorates, where our DFT code's match a calculation with all the electrons."}, "notes": ["A Bader charge is not an oxidation state: in a salt it's usually smaller, and in an alloy it also counts how the atoms share the space.", "Our own script averages the atoms' charges, and gives any maximum of the density on a bond between two like atoms of a non-metal or metalloid to those atoms.", "The remaining notes are on the crystal's structure and ground state.", "In our tests on five chlorides and bromides, the gap in r²SCAN with a U was up to 1.5 eV too narrow. We have tested no fluoride, whose gap may be several eV too narrow.", "r²SCAN+U can choose the wrong magnetic order, or give one to a crystal that really has none."], "caution": "The crystal's structure or ground state is in some doubt; see the notes after the results.", "structure": {"cell": {"a": 5.599, "c": 11}, "sites": [["K", "2b", 0, 0, 0], ["Mn", "2c", "1/3", "2/3", 0.25], ["Sc", "2d", "2/3", "1/3", 0.25], ["F", "12i", 0.0136, 0.3841, 0.6496]], "relaxed_in": "r²SCAN+U (U = 1.7 eV on Mn)", "starting_structure": "a calculated one from the Alexandria database"}, "values": {"mean_charges_e": {"K": 0.92, "Mn": 1.65, "Sc": 2.24, "F": -0.8}, "mean_basin_volumes_Å3": {"K": 20.9, "Mn": 10.3, "Sc": 8.2, "F": 17.5}}, "ground_state": {"method": "r²SCAN+U", "program": "our DFT code", "energy_above_hull_meV_per_atom": 37, "magnetic_order": "ferromagnetic", "kind_of_order_is_decided_in_this_method": false}, "notes_on_the_results": {"notes": ["The basins leave out 3% of the cell, where the density is under 0.001 electrons per bohr³.", "The remaining notes are on the crystal's structure and ground state.", "The magnetic order is undecided, since the lowest states are too close to rank with confidence.", "The gap depends on the order: in r²SCAN+U and on the same k-points, another state, with opposed spins and no net moment, has a gap that is 0.15 eV wider."]}, "run_times": {"this_property": ["Our DFT code, r²SCAN+U single point with Bader charges (18 atoms, 196 k-points, spin-polarised): 33 s on 16 vCPUs (Intel Xeon)."]}}